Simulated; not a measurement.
{"material": "CoAl(110) on TiAl-ended Ti₃AlC(001) (antiperovskite structure)", "family": "metal films on ceramics with which they would react", "design": {"metal": "CoAl(110)", "substrate": "Ti3AlC(001):TiAl"}, "interface": "CoAl(110) on TiAl-ended Ti₃AlC(001) (antiperovskite structure)", "metal_structure": "caesium chloride", "model": "A clean film on a clean face, at 0 K. It is strained to a common cell with at least six of its atoms to a layer, and never to a smaller one or a multiple of that, even where the two lattices match, so it usually meets the face at many different sites. The work of adhesion is the work to part them, or twice the metal's surface energy if that is less. The contact angle follows from it by the Young–Dupré equation.", "method": "r²SCAN+rVV10 with PAW at 450 eV, in the DFT code. The learned potential PET-MAD searched for the face's reconstruction and the film's placing, and DFT relaxed the lowest that it found, with the ceramic's lower half held and the film's outer layers rigid. There is no dipole correction. Each material's crystal and surface energy, and an insulator's band edges, were calculated once beforehand, and aren't among this design's timed runs.", "check_against_measurements": {"summary": "This method failed its check. On 45 pairs that would react, changes in the work of adhesion were 1.3 J/m² from those of liquid drops, mostly read at second hand, where 0.45 was allowed and predicting none gives 0.94. Under half of the large changes had the right sign. The drops' works were divided by 0.78, for temperature. A real drop lies on the products of its reaction, while this film lies on the unreacted crystal. The angle was not scored, and the height and any barrier are unchecked.", "properties": {}}, "warnings": ["This face's ending names its highest atoms, or an ionic crystal's highest cation, which needn't make up its whole outer plane.", "The film is perfectly ordered, and none of its elements is let gather at a face. Its contact angle is only formal."], "work_of_adhesion_J_per_m2": 3.48, "work_to_part_J_per_m2": 3.48, "work_to_part_before_sides_relax_J_per_m2": 3.67, "work_to_part_by_PET_MAD_J_per_m2": 3.05, "given_back_as_sides_relax_J_per_m2": {"film": 0.11, "ceramic": 0.09}, "contact_angle_degrees": 72, "metal_surface_energy_J_per_m2": 2.67, "ceramic_surface_energy_mean_of_both_faces_J_per_m2": 2.25, "first_layer_above_highest_ceramic_atom_angstrom": 2.14, "first_layer_to_nearest_ceramic_atom": {"Al–Ti": {"least_angstrom": 2.77, "mean_angstrom": 2.85, "film_atoms": 6, "film_atoms_near_the_least": 6, "near_means_within_angstrom": 0.35}, "Al–Al": {"least_angstrom": 2.84, "mean_angstrom": 2.89, "film_atoms": 6, "film_atoms_near_the_least": 6, "near_means_within_angstrom": 0.35}, "Al–C": {"least_angstrom": 4.63, "mean_angstrom": 4.64, "film_atoms": 6, "film_atoms_near_the_least": 6, "near_means_within_angstrom": 0.35}, "Co–Ti": {"least_angstrom": 2.3, "mean_angstrom": 2.73, "film_atoms": 6, "film_atoms_near_the_least": 4, "near_means_within_angstrom": 0.35}, "Co–Al": {"least_angstrom": 2.39, "mean_angstrom": 2.89, "film_atoms": 6, "film_atoms_near_the_least": 4, "near_means_within_angstrom": 0.35}, "Co–C": {"least_angstrom": 4.45, "mean_angstrom": 4.63, "film_atoms": 6, "film_atoms_near_the_least": 4, "near_means_within_angstrom": 0.35}}, "in_the_top_angstrom_of_a_cell_of_the_bare_face": "1 Ti and 1 Al", "area_angstrom2": 69.2, "film_principal_strains": [0.044, -0.0157], "angle_as_laid_between_film_shortest_in_plane_bond_and_face_shortest_repeat_degrees": 8.1, "k_mesh": [4, 2, 1], "crystals": ["Ti₃AlC is indexed in Pm-3m, with a = 4.160 Å, as DFT relaxed it. It started from the Materials Project's entry mp-3271, which PET-MAD relaxed first.", "CoAl is indexed in Pm-3m, with a = 2.818 Å, as DFT relaxed it. It started from the Materials Project's entry mp-284, which PET-MAD relaxed first."], "structure_relaxed_by_PET_MAD": {"cell_angstrom": [[4.16, 4.16, 0.0], [-8.321, 8.321, 0.0], [0.0, 0.0, 25.606]], "elements": ["Ti", "Ti", "Ti", "Ti", "Al", "Al", "Al", "Al", "Ti", "Ti", "Ti", "Ti", "Ti", "Ti", "Ti", "Ti", "C", "C", "C", "C", "Ti", "Ti", "Ti", "Ti", "Al", "Al", "Al", "Al", "Ti", "Ti", "Ti", "Ti", "Ti", "Ti", "Ti", "Ti", "C", "C", "C", "C", "Al", "Al", "Al", "Al", "Al", "Al", "Co", "Co", "Co", "Co", "Co", "Co", "Al", "Al", "Al", "Al", "Al", "Al", "Co", "Co", "Co", "Co", "Co", "Co", "Al", "Al", "Al", "Al", "Al", "Al", "Co", "Co", "Co", "Co", "Co", "Co", "Al", "Al", "Al", "Al", "Al", "Al", "Co", "Co", "Co", "Co", "Co", "Co"], "positions_angstrom": [[2.044, 6.282, 11.906], [-2.047, 6.21, 11.908], [-1.979, 10.291, 11.979], [1.967, 2.181, 11.972], [0.058, 8.264, 11.837], [-4.169, 8.322, 11.853], [4.151, 4.159, 11.854], [-0.061, 4.222, 11.841], [-2.079, 4.16, 9.772], [-2.066, 8.315, 9.818], [-6.243, 8.32, 9.861], [2.069, 4.165, 9.818], [-0.004, 6.237, 9.771], [-4.159, 6.227, 9.816], [-4.165, 10.397, 9.859], [-0.01, 2.091, 9.817], [-2.084, 2.081, 9.815], [-2.083, 6.24, 9.816], [-6.242, 6.237, 9.857], [2.072, 2.083, 9.854], [-2.08, 2.08, 7.746], [-2.08, 6.241, 7.746], [-6.241, 6.241, 7.746], [2.08, 2.08, 7.746], [-4.16, 4.16, 7.746], [-4.16, 8.321, 7.746], [0.0, 0.0, 7.746], [-0.0, 4.16, 7.746], [-2.08, 4.16, 5.813], [-2.08, 8.321, 5.813], [-6.241, 8.321, 5.813], [2.08, 4.16, 5.813], [-0.0, 6.241, 5.815], [-4.16, 6.241, 5.815], [-4.16, 10.401, 5.815], [-0.0, 2.08, 5.815], [-2.08, 2.08, 5.5], [-2.08, 6.241, 5.5], [-6.24, 6.241, 5.5], [2.08, 2.08, 5.5], [-2.096, 12.497, 14.025], [0.611, 9.719, 14.161], [-4.805, 15.28, 14.169], [-4.173, 10.42, 14.022], [-1.396, 7.712, 14.162], [-6.955, 13.13, 14.169], [-4.544, 12.868, 14.188], [-1.779, 10.1, 14.312], [1.043, 7.277, 14.066], [-2.412, 14.896, 14.305], [0.353, 12.132, 14.191], [3.084, 9.394, 14.066], [-3.496, 13.861, 16.162], [-0.698, 11.138, 16.163], [2.061, 8.339, 16.095], [-5.539, 11.818, 16.161], [-2.818, 9.02, 16.164], [-0.019, 6.258, 16.095], [-3.138, 11.46, 16.141], [-0.365, 8.686, 16.176], [-5.92, 14.242, 16.158], [-1.057, 13.54, 16.14], [1.724, 10.758, 16.156], [-3.83, 16.313, 16.178], [-2.098, 12.499, 18.114], [0.675, 9.725, 18.114], [-4.872, 15.272, 18.114], [-4.178, 10.418, 18.114], [-1.405, 7.645, 18.114], [-6.952, 13.192, 18.114], [-4.525, 12.845, 18.114], [-1.752, 10.072, 18.114], [1.022, 7.298, 18.114], [-2.445, 14.926, 18.114], [0.329, 12.152, 18.114], [3.102, 9.378, 18.114], [-3.485, 13.886, 20.106], [-0.711, 11.112, 20.106], [2.062, 8.338, 20.106], [-5.565, 11.805, 20.106], [-2.792, 9.032, 20.106], [-0.018, 6.258, 20.106], [-3.138, 11.459, 20.106], [-0.365, 8.685, 20.106], [-5.912, 14.232, 20.106], [-1.058, 13.539, 20.106], [1.716, 10.765, 20.106], [-3.832, 16.312, 20.106]]}, "structure_relaxed_by_DFT": {"cell_angstrom": [[4.16, 4.16, 0.0], [-8.321, 8.321, 0.0], [0.0, 0.0, 25.606]], "elements": ["Ti", "Ti", "Ti", "Ti", "Al", "Al", "Al", "Al", "Ti", "Ti", "Ti", "Ti", "Ti", "Ti", "Ti", "Ti", "C", "C", "C", "C", "Ti", "Ti", "Ti", "Ti", "Al", "Al", "Al", "Al", "Ti", "Ti", "Ti", "Ti", "Ti", "Ti", "Ti", "Ti", "C", "C", "C", "C", "Al", "Al", "Al", "Al", "Al", "Al", "Co", "Co", "Co", "Co", "Co", "Co", "Al", "Al", "Al", "Al", "Al", "Al", "Co", "Co", "Co", "Co", "Co", "Co", "Al", "Al", "Al", "Al", "Al", "Al", "Co", "Co", "Co", "Co", "Co", "Co", "Al", "Al", "Al", "Al", "Al", "Al", "Co", "Co", "Co", "Co", "Co", "Co"], "positions_angstrom": [[2.04, 6.28, 11.927], [-2.045, 6.205, 11.926], [-1.951, 10.272, 12.005], [1.945, 2.217, 12.003], [0.07, 8.251, 11.783], [-4.157, 8.317, 11.854], [4.151, 4.17, 11.853], [-0.074, 4.234, 11.783], [-2.081, 4.162, 9.76], [-2.064, 8.319, 9.83], [-6.243, 8.322, 9.899], [2.062, 4.165, 9.829], [-0.001, 6.242, 9.759], [-4.158, 6.225, 9.83], [-4.162, 10.403, 9.899], [-0.005, 2.099, 9.829], [-2.084, 2.084, 9.823], [-2.079, 6.239, 9.823], [-6.241, 6.241, 9.868], [2.078, 2.083, 9.866], [-2.08, 2.08, 7.746], [-2.08, 6.241, 7.746], [-6.241, 6.241, 7.746], [2.08, 2.08, 7.746], [-4.16, 4.16, 7.746], [-4.16, 8.321, 7.746], [0.0, 0.0, 7.746], [0.0, 4.16, 7.746], [-2.08, 4.16, 5.813], [-2.08, 8.321, 5.813], [-6.241, 8.321, 5.813], [2.08, 4.16, 5.813], [-0.0, 6.241, 5.815], [-4.16, 6.241, 5.815], [-4.16, 10.401, 5.815], [-0.0, 2.08, 5.815], [-2.08, 2.08, 5.5], [-2.08, 6.241, 5.5], [-6.24, 6.241, 5.5], [2.08, 2.08, 5.5], [-2.092, 12.491, 14.027], [0.601, 9.712, 14.158], [-4.786, 15.274, 14.163], [-4.171, 10.413, 14.027], [-1.391, 7.719, 14.158], [-6.954, 13.107, 14.163], [-4.543, 12.863, 14.185], [-1.782, 10.102, 14.297], [1.056, 7.264, 14.047], [-2.402, 14.883, 14.294], [0.358, 12.123, 14.187], [3.082, 9.4, 14.049], [-3.492, 13.854, 16.148], [-0.694, 11.132, 16.149], [2.067, 8.333, 16.078], [-5.534, 11.812, 16.148], [-2.812, 9.014, 16.149], [-0.012, 6.253, 16.078], [-3.133, 11.454, 16.132], [-0.359, 8.68, 16.166], [-5.919, 14.239, 16.138], [-1.053, 13.534, 16.132], [1.733, 10.748, 16.137], [-3.826, 16.308, 16.167], [-2.093, 12.494, 18.103], [0.68, 9.72, 18.103], [-4.867, 15.268, 18.103], [-4.173, 10.414, 18.103], [-1.4, 7.64, 18.103], [-6.947, 13.187, 18.103], [-4.52, 12.841, 18.103], [-1.746, 10.067, 18.103], [1.027, 7.294, 18.103], [-2.44, 14.921, 18.103], [0.334, 12.147, 18.103], [3.107, 9.374, 18.103], [-3.48, 13.881, 20.095], [-0.706, 11.107, 20.095], [2.067, 8.334, 20.095], [-5.56, 11.801, 20.095], [-2.786, 9.027, 20.095], [-0.013, 6.253, 20.095], [-3.133, 11.454, 20.095], [-0.36, 8.68, 20.095], [-5.907, 14.227, 20.095], [-1.053, 13.534, 20.095], [1.721, 10.76, 20.095], [-3.827, 16.308, 20.095]]}, "notes_on_the_results": {"warnings": ["By PET-MAD's energies of known phases, these two would react, by 0.04 eV an atom. This is their contact before any new phase has grown."]}, "run_times": ["search of a film's placings with PET-MAD (88 atoms): 54 s on 16 vCPUs (AMD EPYC).", "r²SCAN+rVV10 relaxation of a slab, 5 runs (40 to 88 atoms): 18 to 130 s each on 16 vCPUs (AMD EPYC, Intel Xeon)."]}